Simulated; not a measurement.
{"capacitor": "A film of polar (Pca2₁) Hf₀.₅Zr₀.₅O₂ (001), 8 cation planes thick, at the polar bulk's lattice, between W(110) electrodes, with 1/2 O added for each outermost cation at the top face", "model": "It's a periodic stack at 0 K, which starts as one domain with abrupt, coherent interfaces, though the search may move their outermost anions. One slab of the electrode joins the film's top to the next image's bottom, which shorts the capacitor. The cell's area is 79.2 Å², each plane has 6 of the film's cations, and the electrodes are strained onto it. The alloy is one ordered arrangement, with the same composition in every layer, so its gap can differ from a random alloy's. Unless a change is named, the film starts stoichiometric, with each face ending in half of a plane of O, one for each outermost cation. Polarisation is counted from the cubic fluorite's, with every O kept between its two planes of cations.", "method": "Plane-wave PAW DFT in VASP 6.6.1 at 520 eV, with 2 irreducible k-points, Gaussian smearing of 0.15 eV and no spin. For each face the learned potential PET-MAD proposed structures, from a basin-hopping search of the registry and the outermost atoms' places, at one orientation of the electrode. Where it found several low ones, they were ranked by three DFT steps each, in a film of 6 cation planes whose middle was held as in the bulk. The whole stack's atoms and its third cell vector were then relaxed in r²SCAN+rVV10, with PET-MAD proposing the steps. Every other method is a single point on that structure. A barrier is the distance from the Fermi level to the film's band edge, extrapolated to its outermost cations along the straight line of the electrostatic potential at its middle's atoms, whose slope is the field. In a polar (001) fluorite that line is fitted with a tail from each face, which falls to 31% a plane, so its field is the one that the middle would have without the faces' distortions. r²SCAN+rVV10's edges are those of a crystal that repeats the film's middle, on a Γ-centred mesh and without spin–orbit coupling. Each other method's edges are those, moved by its difference from r²SCAN+rVV10 in the bulk. r²SCAN+rVV10, PBEsol, LDA and RPBE, whose gaps are too small, are each self-consistent in the whole stack, as is TASK, whose gap is wider. The values with HSE06's edges keep r²SCAN+rVV10's potential and Fermi level in the stack. The polarisation is the Berry phase of the crystal that repeats the middle, and the displacement field adds the electrons' response to the film's field, by PBEsol's optical permittivity. A layer's offset is null where it lacks a fifth or more of the bulk's anions. A contact is a pair within 1.2 times the sum of its covalent radii, and isn't a bond where anions lie between two metals.", "known_errors": "These ideal interfaces miss our marks against measured ones, which are rough, oxidised and full of defects. Our 52 barriers with HSE06's edges are a mean of 0.6 eV (28%) off, counting three that we couldn't calculate as wholly wrong, and their changes between electrodes 0.47 eV (94%), with 71% of signs right. In GaN the Fermi level always came out too near the valence band, by up to 1.2 eV. In our own tests, HSE06 in the whole stack differed from its edges alone by a mean of 0.15 eV, and by up to 0.7 (25%). An electrode twice as thick moved two stacks' barriers by up to 0.07 eV (3%), and Quantum ESPRESSO matched VASP's PBEsol barriers to a mean of 0.01 eV (under 1%). The barriers' changes on switching also miss our mark. Eight are a mean of 0.7 eV (130%) from measured ones, which is worse than guessing no change. SrRuO₃'s screening length on BaTiO₃ is 2.1 and 3.4 times two measured ones. An electrode twice as thick moved two stacks' changes by 0.05 eV (14 and 10%). The four built-in voltages that we checked against measurements were a mean of 1.3 V (about 190%) off, and two had the wrong sign. These energies have no measured values to be checked against. Faces of nearly the same energy can have very different barriers, and the search can miss a lower one. Between HfO₂, Hf₀.₅Zr₀.₅O₂ and ZrO₂ on one electrode, beyond the usual shift between those films, 30% of the barriers differed by over 0.25 eV (14% of their mean), and the worst by 2.5 eV, which can reverse the change on switching. So such a difference may come from the face that was found, and not from the film or electrode.", "numerical_checks": {"polarised_upwards": "The relaxation took 7 DFT points, and left a largest force of 0.033 eV/Å. With the faces' tails fitted, r²SCAN+rVV10's voltage across the film, as the top's barrier less the bottom's, is -0.04 V, where a plain line gives -0.13. A single point with spin ended with no moment over 0.05 µB. A finer k-mesh moves PBEsol's barriers by up to 0.030 eV (0.8% of its gap), and the voltage across the film from -0.033 to -0.042 V (by 27%).", "polarised_downwards": "The relaxation took 6 DFT points, and left a largest force of 0.026 eV/Å. With the faces' tails fitted, r²SCAN+rVV10's voltage across the film, as the top's barrier less the bottom's, is -0.38 V, where a plain line gives -0.19. A single point with spin ended with no moment over 0.05 µB. A finer k-mesh moves PBEsol's barriers by up to 0.011 eV (0.3% of its gap), and the voltage across the film from -0.373 to -0.389 V (by 4%)."}, "the_film's_bulk": {"lattice": "stress-free", "atoms_in_its_cell": 12, "that_cell's_r²SCAN+rVV10_edges_A": [5.245, 5.035, 5.057], "angles_deg": [90.0, 90.0, 90.0], "gaps_eV": {"r²SCAN+rVV10": 4.59, "PBEsol": 4.03, "LDA": 3.97, "RPBE": 4.14, "TASK": 5.33, "HSE06": 5.75}, "the_polar_phase's_r²SCAN+rVV10_polarisation_across_the_film_uC_per_cm2": 54.7, "its_PBEsol_optical_permittivity": 5.22}, "the_electrodes": {"crystal": "bcc W", "face": "W(110)", "r²SCAN+rVV10_bulk_a_b_c_A": [3.153, 3.153, 3.153], "principal_strains_to_fit_the_film_percent": [2.1, 0.3], "atomic_planes": 5, "atoms_in_its_first_plane": {"W": 11}}, "on_switching": {"about": "Each polarity has its own lowest interfaces, so these include any change in their bonding or registry, which a real electrode may not follow. The effective screening length is ε₀ times the barrier's change over the displacement field's, and is negative where that bonding outweighs the imperfect screening.", "the_bottom_electrode": {"electron_barrier_with_the_polarisation_pointing_away_less_towards_it_eV": {"r²SCAN+rVV10": -0.52, "PBEsol": -0.47, "LDA": -0.45, "RPBE": -0.48, "TASK": -0.57, "the_methods_agree_in_sign": "yes", "PBEsol_on_a_finer_k-mesh": -0.45}, "r²SCAN+rVV10_effective_screening_length_A": -0.041}, "the_top_electrode": {"electron_barrier_with_the_polarisation_pointing_away_less_towards_it_eV": {"r²SCAN+rVV10": 0.18, "PBEsol": 0.13, "LDA": 0.12, "RPBE": 0.13, "TASK": 0.21, "the_methods_agree_in_sign": "yes", "PBEsol_on_a_finer_k-mesh": 0.1}, "r²SCAN+rVV10_effective_screening_length_A": 0.014}, "built-in_voltage_as_the_top's_electron_barrier_less_the_bottom's_interpolated_to_no_displacement_field_V": {"r²SCAN+rVV10": -0.2, "PBEsol": -0.19, "LDA": -0.19, "RPBE": -0.2, "TASK": -0.2, "the_methods_agree_in_sign": "yes"}, "mean_of_the_two_electron_barriers_upwards_less_downwards_eV": {"r²SCAN+rVV10": -0.35, "PBEsol": -0.3, "LDA": -0.29, "RPBE": -0.3, "TASK": -0.39, "the_methods_agree_in_sign": "yes"}, "energy_polarised_upwards_less_downwards_J_per_m2": {"r²SCAN+rVV10": -0.07, "PBEsol": -0.08, "LDA": -0.12, "RPBE": 0.03, "the_methods_agree_in_sign": "no", "PBEsol_on_a_finer_k-mesh": -0.06}, "r²SCAN+rVV10_voltage_on_the_top_electrode_that_would_make_both_equally_stable_to_first_order_V": 0.06}, "what_the_change_does": {"about": "These are against the same capacitor with no change. The changed face was searched afresh, so they include any change in its reconstruction or registry, which can outweigh a small change's own effect. The O comes from O₂ at 0 K, with no zero-point energy or correction of the molecule's binding.", "without_the_change": "It stays polar, with 107% of the bulk's polarisation across its middle.", "polarised_upwards": {"outcome": "It stays polar, with 99% of the bulk's polarisation across its middle.", "shift_of_the_top's_electron_barrier_eV": {"r²SCAN+rVV10": -0.58, "PBEsol": -0.51, "LDA": -0.5, "RPBE": -0.53, "TASK": -0.61, "the_methods_agree_in_sign": "yes"}, "energy_of_the_change_eV_for_each_atom_added": {"r²SCAN+rVV10": -4.29, "PBEsol": -4.01, "LDA": -4.5, "RPBE": -3.39, "the_methods_agree_in_sign": "yes", "PBEsol_on_a_finer_k-mesh": -4.01}}, "polarised_downwards": {"outcome": "It stays polar, with 106% of the bulk's polarisation across its middle.", "shift_of_the_top's_electron_barrier_eV": {"r²SCAN+rVV10": 0.08, "PBEsol": 0.06, "LDA": 0.06, "RPBE": 0.05, "TASK": 0.12, "the_methods_agree_in_sign": "yes"}, "energy_of_the_change_eV_for_each_atom_added": {"r²SCAN+rVV10": -4.18, "PBEsol": -3.88, "LDA": -4.31, "RPBE": -3.44, "the_methods_agree_in_sign": "yes", "PBEsol_on_a_finer_k-mesh": -3.92}}}, "polarised_upwards": {"outcome": "It stays polar, with 99% of the bulk's polarisation across its middle.", "between_the_outermost_cation_planes_A": 17.66, "barriers_at_the_bottom_and_top_eV": {"HSE06's edges on r²SCAN+rVV10's line-up": {"for_electrons": [1.93, 1.89], "for_holes": [3.85, 3.89]}, "r²SCAN+rVV10": {"for_electrons": [1.51, 1.46], "for_holes": [3.11, 3.15]}, "PBEsol": {"for_electrons": [1.26, 1.23], "for_holes": [2.78, 2.82]}, "LDA": {"for_electrons": [1.21, 1.19], "for_holes": [2.78, 2.81]}, "RPBE": {"for_electrons": [1.33, 1.3], "for_holes": [2.84, 2.87]}, "TASK": {"for_electrons": [1.81, 1.78], "for_holes": [3.53, 3.56]}, "PBEsol_on_a_finer_k-mesh": {"for_electrons": [1.29, 1.25], "for_holes": [2.75, 2.79]}}, "upward_field_in_the_film_MV_per_cm": {"r²SCAN+rVV10": -0.2, "PBEsol": -0.2, "LDA": -0.2, "RPBE": -0.2, "TASK": -0.2}, "r²SCAN+rVV10_in_the_middle": {"upward_polarisation_of_its_structure_at_no_field_uC_per_cm2": 53.9, "upward_displacement_field_uC_per_cm2": 53.8, "strain_across_the_film_percent": -0.1}, "r²SCAN+rVV10_cation_planes_from_the_bottom": {"height_A": [0.0, 2.5, 5.04, 7.56, 10.09, 12.62, 15.15, 17.66], "cations'_offset_above_their_layer's_anions_A": [null, 0.27, 0.28, 0.29, 0.29, 0.29, 0.29, 0.31], "that_offset_in_the_bulk_A": [0.29, 0.29, 0.29, 0.29, 0.29, 0.29, 0.29, 0.29], "states_at_the_Fermi_level_per_eV_and_cation": [0.098, 0.0064, 0.00032, 2.7e-05, 2.9e-05, 0.00035, 0.0046, 0.09], "cations'_mean_Bader_charge_e": [2.44, 2.67, 2.67, 2.67, 2.67, 2.67, 2.66, 2.43]}, "r²SCAN+rVV10_interfaces": {"bottom": {"outermost_cations_to_the_electrode's_first_plane_A": 2.78, "that_plane's_buckling_A": 0.24, "outermost_non-metals'_heights_beyond_those_cations_A": {"O": [1.12, 1.18, 1.21, 1.36, 1.38, 1.48]}, "contacts_from_the_film_to_the_electrode": [{"pair": "O–W", "per_nm2": 18.9, "shortest_and_mean_A": [2.07, 2.18]}, {"pair": "Hf–W", "per_nm2": 15.1, "shortest_and_mean_A": [2.94, 3.51]}, {"pair": "Zr–W", "per_nm2": 13.9, "shortest_and_mean_A": [2.94, 3.4]}], "Bader_charge_of_the_electrode's_nearer_half_e_per_nm2": 3.19, "outermost_non-metals'_mean_Bader_charges_e": {"O": -1.26}, "search": "PET-MAD relaxed 192 structures, and DFT tried 4. In J/m² over the chosen one they had 0.00, 0.04, 0.20, 0.16 in r²SCAN+rVV10, roughly, and 0.00, 0.04, 0.13, 0.14 on PET-MAD."}, "top": {"outermost_cations_to_the_electrode's_first_plane_A": 2.68, "that_plane's_buckling_A": 0.3, "outermost_non-metals'_heights_beyond_those_cations_A": {"O": [0.39, 0.47, 0.63, 0.95, 0.96, 0.97, 1.03, 1.1, 1.33]}, "contacts_from_the_film_to_the_electrode": [{"pair": "O–W", "per_nm2": 20.2, "shortest_and_mean_A": [2.07, 2.18]}, {"pair": "Zr–W", "per_nm2": 15.1, "shortest_and_mean_A": [2.89, 3.35]}, {"pair": "Hf–W", "per_nm2": 13.9, "shortest_and_mean_A": [2.91, 3.38]}], "Bader_charge_of_the_electrode's_nearer_half_e_per_nm2": 3.88, "outermost_non-metals'_mean_Bader_charges_e": {"O": -1.26}, "search": "PET-MAD relaxed 192 structures, and DFT tried 4. In J/m² over the chosen one they had 0.00, 0.05, 0.09, 0.12 in r²SCAN+rVV10, roughly, and 0.00, 0.10, 0.10, 0.11 on PET-MAD."}}, "r²SCAN+rVV10_structure": {"formula": "O99Hf24Zr24W55", "cell_A": [[5.245, 0.0, 0.0], [0.005, 15.105, 0.0], [-2.563, 4.318, 31.894]], "only_these_atoms_are_printed": "those from 0.7 Å inside the outermost cations' planes to 3.7 Å outside", "atoms_x_y_z_A": "W 0.64 4.58 -2.91; W 3.41 3.07 -2.90; W 2.12 11.36 -2.89; W 4.95 10.06 -2.84; W 3.88 0.51 -2.82; W 2.45 8.53 -2.75; W 1.53 14.26 -2.73; W 0.97 1.78 -2.72; W 2.98 5.84 -2.71; W 0.01 7.14 -2.69; W 4.41 12.68 -2.67; O 1.37 9.98 -1.48; O 4.19 8.73 -1.38; O 3.36 14.21 -1.36; O 0.67 3.36 -1.21; O 3.28 4.25 -1.18; O 0.58 13.38 -1.12; Hf 5.04 4.92 -0.04; Zr 2.44 12.67 -0.04; Zr 2.40 2.61 -0.03; Hf 5.07 15.05 0.00; Zr 2.55 7.54 0.02; Hf 5.12 10.03 0.10; O 0.78 6.61 0.63; O 3.40 11.01 0.68; Hf 0.20 12.63 17.40; Zr 2.69 15.08 17.64; Zr 2.79 10.05 17.64; Hf 0.13 7.62 17.68; Hf 0.06 2.57 17.75; Zr 2.76 4.81 17.82; O 1.91 1.78 18.05; O 4.57 0.69 18.12; O 3.83 6.45 18.28; O 1.39 11.24 18.60; O 1.20 6.09 18.61; O 4.50 9.37 18.63; O 3.96 12.13 18.68; O 1.20 13.83 18.76; O 1.73 8.66 18.98; W 1.85 2.07 20.17; W 4.56 0.66 20.20; W 0.45 10.19 20.27; W 1.30 4.72 20.31; W 4.18 3.42 20.33; W 2.78 11.64 20.35; W 3.37 8.84 20.38; W 3.83 6.13 20.39; W 5.11 13.02 20.41; W 1.01 7.35 20.44; W 2.25 14.42 20.47"}}, "polarised_downwards": {"outcome": "It stays polar, with 106% of the bulk's polarisation across its middle.", "between_the_outermost_cation_planes_A": 17.62, "barriers_at_the_bottom_and_top_eV": {"HSE06's edges on r²SCAN+rVV10's line-up": {"for_electrons": [2.45, 2.07], "for_holes": [3.32, 3.7]}, "r²SCAN+rVV10": {"for_electrons": [2.03, 1.64], "for_holes": [2.58, 2.96]}, "PBEsol": {"for_electrons": [1.73, 1.36], "for_holes": [2.31, 2.68]}, "LDA": {"for_electrons": [1.67, 1.31], "for_holes": [2.32, 2.68]}, "RPBE": {"for_electrons": [1.81, 1.42], "for_holes": [2.35, 2.73]}, "TASK": {"for_electrons": [2.39, 2.0], "for_holes": [2.95, 3.34]}, "PBEsol_on_a_finer_k-mesh": {"for_electrons": [1.74, 1.35], "for_holes": [2.3, 2.69]}}, "upward_field_in_the_film_MV_per_cm": {"r²SCAN+rVV10": -2.2, "PBEsol": -2.1, "LDA": -2.0, "RPBE": -2.2, "TASK": -2.2}, "r²SCAN+rVV10_in_the_middle": {"upward_polarisation_of_its_structure_at_no_field_uC_per_cm2": -58.1, "upward_displacement_field_uC_per_cm2": -59.1, "strain_across_the_film_percent": -0.2}, "r²SCAN+rVV10_cation_planes_from_the_bottom": {"height_A": [0.0, 2.49, 5.0, 7.52, 10.05, 12.58, 15.11, 17.62], "cations'_offset_above_their_layer's_anions_A": [null, -0.31, -0.31, -0.31, -0.31, -0.31, -0.3, -0.3], "that_offset_in_the_bulk_A": [-0.29, -0.29, -0.29, -0.29, -0.29, -0.29, -0.29, -0.29], "states_at_the_Fermi_level_per_eV_and_cation": [0.21, 0.0079, 0.00054, 4.9e-05, 1.4e-05, 0.00018, 0.0027, 0.057], "cations'_mean_Bader_charge_e": [2.28, 2.66, 2.67, 2.67, 2.67, 2.67, 2.67, 2.59]}, "r²SCAN+rVV10_interfaces": {"bottom": {"outermost_cations_to_the_electrode's_first_plane_A": 2.55, "that_plane's_buckling_A": 0.32, "outermost_non-metals'_heights_beyond_those_cations_A": {"O": [0.31, 0.35, 0.42, 0.45, 0.51, 0.9]}, "contacts_from_the_film_to_the_electrode": [{"pair": "O–W", "per_nm2": 8.8, "shortest_and_mean_A": [2.02, 2.09]}, {"pair": "Zr–W", "per_nm2": 15.1, "shortest_and_mean_A": [2.82, 3.26]}, {"pair": "Hf–W", "per_nm2": 15.1, "shortest_and_mean_A": [2.85, 3.3]}], "Bader_charge_of_the_electrode's_nearer_half_e_per_nm2": -0.04, "outermost_non-metals'_mean_Bader_charges_e": {"O": -1.26}, "search": "PET-MAD relaxed 192 structures, and DFT tried 4. In J/m² over the chosen one they had 0.00, 0.08, 0.11, 0.12 in r²SCAN+rVV10, roughly, and 0.00, 0.07, 0.09, 0.11 on PET-MAD."}, "top": {"outermost_cations_to_the_electrode's_first_plane_A": 3.02, "that_plane's_buckling_A": 0.22, "outermost_non-metals'_heights_beyond_those_cations_A": {"O": [1.13, 1.29, 1.31, 1.34, 1.39, 1.41, 1.74, 1.77, 1.77]}, "contacts_from_the_film_to_the_electrode": [{"pair": "O–W", "per_nm2": 25.2, "shortest_and_mean_A": [1.97, 2.14]}, {"pair": "Hf–W", "per_nm2": 11.4, "shortest_and_mean_A": [3.11, 3.54]}, {"pair": "Zr–W", "per_nm2": 12.6, "shortest_and_mean_A": [3.14, 3.58]}], "Bader_charge_of_the_electrode's_nearer_half_e_per_nm2": 6.63, "outermost_non-metals'_mean_Bader_charges_e": {"O": -1.23}, "search": "PET-MAD relaxed 192 structures, and DFT tried 4. In J/m² over the chosen one they had 0.00, 0.10, 0.13, 0.15 in r²SCAN+rVV10, roughly, and 0.00, 0.07, 0.10, 0.19 on PET-MAD."}}, "r²SCAN+rVV10_structure": {"formula": "O99Hf24Zr24W55", "cell_A": [[5.245, 0.0, 0.0], [0.005, 15.105, 0.0], [1.758, -4.318, 31.997]], "only_these_atoms_are_printed": "those from 0.7 Å inside the outermost cations' planes to 3.7 Å outside", "atoms_x_y_z_A": "W 2.67 5.59 -2.73; W 4.99 6.93 -2.73; W 1.60 11.09 -2.61; W 0.81 1.46 -2.60; W 3.72 0.11 -2.59; W 3.93 12.45 -2.57; W 1.19 13.81 -2.56; W 2.05 8.29 -2.47; W 4.52 9.72 -2.43; W 3.13 2.80 -2.42; W 0.37 4.30 -2.41; O 3.77 13.84 -0.90; O 1.13 13.92 -0.51; O 1.91 8.28 -0.45; O 4.49 9.43 -0.42; O 0.51 4.28 -0.35; O 3.13 3.03 -0.31; Zr 2.42 0.27 -0.09; Hf 5.08 2.40 0.00; Hf 5.13 12.47 0.01; Zr 2.56 10.16 0.01; Zr 2.50 4.95 0.02; Hf 5.23 7.59 0.05; O 4.57 13.52 16.98; O 4.53 8.46 17.00; O 1.87 4.15 17.01; Hf 0.23 10.14 17.59; Zr 2.82 2.42 17.59; Zr 2.78 12.55 17.60; Hf 0.11 5.15 17.62; Hf 0.19 0.17 17.63; Zr 2.76 7.40 17.68; O 4.33 1.46 18.75; O 1.69 1.21 18.91; O 3.76 5.80 18.93; O 1.32 11.84 18.96; O 1.14 6.63 19.01; O 3.99 10.60 19.03; O 3.20 13.72 19.36; O 1.18 9.46 19.39; O 0.34 3.97 19.39; W 3.03 9.44 20.54; W 1.90 15.05 20.56; W 3.80 4.07 20.57; W 1.59 2.69 20.57; W 0.17 10.94 20.59; W 0.60 8.01 20.67; W 3.53 6.86 20.67; W 4.84 13.75 20.70; W 4.37 1.33 20.71; W 2.43 12.36 20.74; W 1.08 5.37 20.76"}}, "run_times": ["r²SCAN+rVV10 relaxation of the film's bulk crystal in VASP (12 atoms): 974 s on 32 vCPUs (AMD EPYC).", "r²SCAN+rVV10, PBEsol, LDA, RPBE, TASK band edges of the film's bulk crystal in VASP (12 atoms): 110 s on 32 vCPUs (AMD EPYC).", "HSE06 band edges of the film's bulk crystal in VASP (12 atoms): 2,856 s on 32 vCPUs (AMD EPYC).", "r²SCAN+rVV10 Berry phases and PBEsol optical permittivity of the film's bulk crystal in VASP (12 atoms): 1,084 s on 32 vCPUs (AMD EPYC).", "r²SCAN+rVV10 relaxation of an electrode's bulk crystal in VASP (2 atoms): 181 s on 16 vCPUs (AMD EPYC).", "r²SCAN+rVV10 relaxation and single points of a molecule in VASP (2 atoms): 313 s on 16 vCPUs (AMD EPYC).", "search for an interface's structure with the learned potential PET-MAD, 4 runs (127 to 130 atoms): 578 to 777 s each on 32 vCPUs (AMD EPYC, Intel Xeon).", "first relaxation of a capacitor with the learned potential PET-MAD, 18 runs (163 to 202 atoms): 12 to 67 s each on 8 vCPUs (AMD EPYC, Intel Xeon).", "r²SCAN+rVV10 relaxation of a capacitor in VASP, with steps from PET-MAD, 19 runs (163 to 202 atoms): 1,349 to 6,016 s each on 32 vCPUs (AMD EPYC, Intel Xeon).", "r²SCAN+rVV10 single point of a capacitor in VASP, with Bader charges by critic2, 3 runs (199 to 202 atoms): 996 to 2,313 s each on 32 vCPUs (AMD EPYC).", "PBEsol, LDA, RPBE single points of a capacitor in VASP, 3 runs (199 to 202 atoms): 1,544 to 1,729 s each on 32 vCPUs (AMD EPYC, Intel Xeon).", "PBEsol single point of a capacitor in VASP, 3 runs (199 to 202 atoms): 1,203 to 2,415 s each on 32 vCPUs (AMD EPYC, Intel Xeon).", "r²SCAN+rVV10 single point of a capacitor with spin in VASP, 3 runs (199 to 202 atoms): 2,469 to 3,900 s each on 32 vCPUs (AMD EPYC).", "TASK single point of a capacitor in VASP, 3 runs (199 to 202 atoms): 1,419 to 2,053 s each on 32 vCPUs (AMD EPYC).", "r²SCAN+rVV10 band edges and Berry phase of a crystal that repeats the film's middle in VASP, 3 runs (12 atoms): 81 to 108 s each on 32 vCPUs (AMD EPYC, Intel Xeon).", "tighter r²SCAN+rVV10 single point of a capacitor with spin in VASP (199 atoms): 4,264 s on 32 vCPUs (AMD EPYC)."]}